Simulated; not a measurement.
{"formula": "Ba4PtAg", "space_group": "C2/c", "property": "relaxed structure and formation energy", "method": {"name": "r²SCAN+rVV10", "program": "our DFT code", "known_error": "On layered crystals in our tests, it missed measured formation enthalpies by 0.08 eV per atom and volumes by 1.9% on average. Its competing phases and elements may have used any of our builds. Put on one zero, their energies agreed within 0.13 meV per atom in nine of ten, but about one magnetic run in fifty ended in another state."}, "notes": ["A learned potential took the relaxation's first steps, and DFT finished it. No distortion of lower symmetry was looked for, except any that an order of spins or orbitals brings, so the crystal may be unstable against one.", "The values with spin–orbit coupling rest on a further run, with no atom moved and the spins started along c. All the others leave it out. In our tests on six compounds, our DFT code and VASP differed by 0.01 eV per atom on average in the coupling's effect on the formation energy.", "The hull is built from a list of measured and predicted phases of these elements, in the same method. Most of those were relaxed by a learned potential and then loosely by DFT, which in a few left the potential's cell as it was.", "In our tests the cohesive energies of 22 transition metals missed by 0.4 eV per atom on average, and a compound carries its elements' errors in proportion.", "The states at the Fermi level are averaged over about 0.1 eV.", "A label such as Ba1 counts that element's sites, in the structure's order.", "The formation energy is relative to bcc Ba, fcc Pt and fcc Ag.", "Our list of phases has no other structure of this formula, so none was compared."], "caution": "Some of these results are doubtful; see the notes after them.", "values": {"formation_energy_eV_per_atom": -0.371, "energy_above_hull_meV_per_atom": 65, "cohesive_energy_eV_per_atom": 3.4, "band_gap_eV": 0.0, "states_at_fermi_level_per_eV_per_atom": 0.79, "unenhanced_sommerfeld_coefficient_mJ_per_K2_per_mol_of_atoms": 1.87, "density_g_per_cm3": 5.06, "volume_Å3_per_atom": 46.63, "magnetic_order": "ferromagnetic", "kind_of_order_is_decided_in_this_method": false, "net_moment_μB_per_formula_unit": 0.41, "formation_energy_with_spin_orbit_eV_per_atom": -0.348, "band_gap_with_spin_orbit_eV": 0.0, "dimensions_of_bonding": 2, "is_polar": false, "nearest_neighbours_Å": {"Ba–Pt": 3.07, "Ba–Ag": 3.26}, "neighbours": {"Ba1": "1 Pt at 3.07 Å and 1 Ag at 3.26 Å (Pt–Ba–Ag 97°)", "Ba2": "2 Pt at 3.14 and 3.19 Å and 2 Ag at 3.35 and 3.38 Å", "Pt": "6 Ba (2 at 3.07, 2 at 3.14 and 2 at 3.19 Å) [octahedron, angles 84 to 95°]", "Ag": "6 Ba (2 at 3.26, 2 at 3.35 and 2 at 3.38 Å) [octahedron, angles 82 to 101°]"}, "lowest_mixture_of_other_formulas": [{"formula": "Ba3Pt", "space_group": "R-3", "share_of_atoms": 0.667, "formation_energy_eV_per_atom": -0.534, "structure_is_from": "our own calculations"}, {"formula": "BaAg", "space_group": "Pnma", "share_of_atoms": 0.333, "formation_energy_eV_per_atom": -0.242, "structure_is_from": "the Materials Project"}], "energy_above_that_mixture_meV_per_atom": 65}, "structure": {"cell": {"a": 9.459, "b": 18.255, "c": 7.968, "beta": 125.57}, "sites": [["Ba", "8f", 0.2314, 0.1852, 0.2436], ["Ba", "8f", 0.2315, 0.0537, 0.7319], ["Pt", "4e", 0, 0.0688, 0.25], ["Ag", "4e", 0, 0.5711, 0.25]], "relaxed_in": "r²SCAN+rVV10", "before_relaxation": {"source": "a calculated one from the Alexandria database", "space_group": "C2/c", "cell": {"a": 9.639, "b": 18.37, "c": 8.092, "beta": 125.55}, "sites": [["Ba", "8f", 0.2286, 0.1869, 0.2412], ["Ba", "8f", 0.2309, 0.0533, 0.7313], ["Pt", "4e", 0, 0.0699, 0.25], ["Ag", "4e", 0, 0.5735, 0.25]]}}, "notes_on_the_results": {"notes": ["The strongest bonds, judged by their lengths, form layers, and the shortest contact between those is Ba–Ba at 4.55 Å.", "The magnetic order is undecided, since no order with opposed spins was tried. DFT often gives a metal weak moments that the real one lacks, so this one's may not be real.", "Its states at the Fermi level have no value with spin–orbit coupling, since the ground state and the further runs with it and without it don't all have the same net moment, which may or may not be the coupling's doing.", "The Ba–Ba contact of 4.55 Å isn't counted as a bond, but is at most 5% longer than the bonds in Ba metal, so the crystal's bonding may well be three-dimensional after all."]}, "run_times": {"relaxation_and_ground_state": ["The learned potential PET-MAD, first guess at the structure, which DFT may not use (12 atoms): 13 s on 4 vCPUs (AMD EPYC).", "Our DFT code, r²SCAN+rVV10 single point (12 atoms, 16 k-points, spin-polarised): 58 s on 4 vCPUs (Intel Xeon).", "Our DFT code, r²SCAN+rVV10 single point, 3 runs (12 atoms, 60 k-points, light settings): from 7 s to 36 s (spin-polarised) on 16 vCPUs, summing to 59 s.", "Our DFT code, r²SCAN+rVV10 relaxation, 3 runs (12 atoms): from 28 s (162 k-points, 3 steps) to 99 s (162 k-points, spin-polarised, 2 steps) on 16 vCPUs, summing to 3.6 min.", "Our DFT code, r²SCAN+rVV10 single point with band energies (12 atoms, 162 k-points, bands at 124 k-points, spin-polarised): 2.2 min on 16 vCPUs (Intel Xeon).", "Our DFT code, r²SCAN+rVV10 single point with density of states (12 atoms, 45 k-points, 360-point k-mesh for the density of states, spin-polarised): 57 s on 16 vCPUs (AMD EPYC).", "Our DFT code, r²SCAN+rVV10+SOC single point with density of states (12 atoms, 45 k-points, 360-point k-mesh for the density of states): 4.3 min on 16 vCPUs (Intel Xeon).", "Together these used 3.3 vCPU-hours."]}}